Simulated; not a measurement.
{"film": "amorphous In–Ga–Zn oxide (In:Ga:Zn = 2:2:1)", "defect": "one F in place of an O", "series": "F atoms in place of O in amorphous In–Ga–Zn oxide (In:Ga:Zn = 2:2:1), from site to site", "method": "Plane-wave PAW DFT in our DFT code, at the one k-point (¼, ¼, ¼) and at the film's own fixed lattice. r²SCAN found the structures, with the middle of a smooth cutoff at 330 eV in the searches and then at 540 eV. HSE06, DD-PBE0 and HISS are single points at those structures, at 510 eV. DD-PBE0 has 1/ε∞ = 0.278 of exact exchange, by the film's calculated ε∞, and HISS is a double range-separated hybrid. An even number of electrons was relaxed without spin, and then tested for a lower magnetic state in r²SCAN, but not in the hybrids. \"HSE06, relaxed\" is no single point, but has each structure converged again in HSE06. At each charge DFT relaxed starting structures about the site. Where a first round of those gave a form of the wanted sort, with an even number of electrons, a learned potential proposed more. The lowest form of that sort was taken, which needn't be the lowest in the cell. Where hops were searched, it then settled, step by step, into any lower minimum that it reaches with its charge kept, either over less than 0.2 eV or, if that minimum is no hop away, by a way no higher than its lowest hop. The film wasn't annealed about it. At +1 it's the ion F⁻ at the chosen O's site, or within 2.5 Å of it. At −1, r²SCAN searched for a form that traps two further electrons on metals, of which one lies within 4.2 Å of that site or of the ion. Where there is none, or the level (+1/−1) lies over the conduction edge, it's a shallow donor as far as this search shows, and any such trap is at most metastable. Its starts had the ion at or beside its site, so that form and level are for an ion that has had no time to diffuse away. Parting into a neutral vacancy and a distant ion is often lower, and is estimated apart, where both were calculated. That adds the vacancy's formation energy to that of the added ion that is its cell's lowest in r²SCAN, with no interaction or barrier. Charge 0 wasn't searched, since all three traps of one electron that we tested gave it to the band in a larger cell. A formation energy has the Fermi level at the same method's conduction edge, counts F from ½F₂ and O from ½O₂ at rest, and has Kumagai and Oba's correction for a charge's images. A level (q/q′) is the Fermi level at which those charges' lowest forms tie. Unless they say otherwise, levels are counted from the same method's conduction edge in the perfect cell, with its atoms at rest, so a positive one is in the band. The valence edge is that cell's highest filled level, and a level under it means that the holes would rather be in the band. Two charges' forms may lie at different places, and what is calculated from both then includes the energy of that move. The edges are from a 2×2×2 mesh through Γ. Electrons that spread over more than a quarter of the atoms are the band's, and give no value. Atoms' charges and spins, lengths and harmonic wavenumbers are r²SCAN's, the last with all but the defect's own atoms held. A free energy adds the ideal gases, those atoms' modes and an O₂'s spin states, less the chosen O's three modes for each O of the film that those atoms include or replace, and no other change in the film's vibrations or edges. To see whether the glass itself had relaxed, each of r²SCAN's forms was undone and relaxed, which can miss a gain. A form one hop away wasn't, and may include one. It's the end of a hop that was recorded, and others may end lower. In, Ga and Zn count as bonded to O, F or N within 2.65, 2.35 and 2.5 Å, and to Cl within 0.35 more. Two anions are bonded within 2.1 Å, or 2.3 with Cl. A metal's count of O leaves out an added O₂. Its bond to O is broken or made if it passes that length by 0.15 Å on both sides. Coordinates are in Å from the middle of the defect's anions, or from the O that has most of a lone hole, as are a form's distances to the chosen site and to other forms. The film's change leaves out any atom that is added or taken out, with its bonds.", "film's_making": "The film is modelled by 8 cubic, periodic and stoichiometric cells of 168 atoms, with no surface and no hydrogen of their own. A learned potential cooled each from a melt, at 10 K/ps from 1,900 to 700 K, at no pressure. r²SCAN relaxed the cells to zero pressure, though a cube keeps a shear stress of about 1 GPa, and aged them: it put a vacancy (neutral, and +2) or a proton at each O, or a hydride beside each metal atom, relaxed, undid that and relaxed again, and kept any form that was over 0.04 eV lower with no O–O or metal–metal bond. A wider search can still find lower ones. A sputtered or ALD film isn't made so, and its structure may differ.", "known_errors": "At 30 sites of ten such defects in three compositions, r²SCAN's search was repeated with up to twice the starts and other random shakes. Of their 55 forms, 51 kept their energy within 0.05 eV. The other four differed by 0.3 to 0.5 eV (20 to 35% of r²SCAN's mean gap), two each way, so a search can miss a lower form. The two that fell were among the five traps beside F or Cl, so the level (+1/−1) may well be too high, there by 0.15 eV. In cells four times as large, relaxed again in r²SCAN at the lower cutoff and with no new search, 55 formation energies moved by 0.13 eV, and 39 levels by 0.12 (root mean squares; both about 9% of that gap). Those of charged added O, of two holes and of two trapped electrons moved by up to 0.5. At the same structures, 16 r²SCAN levels differed in VASP by 0.04 eV, and 47 formation energies by 0.08 (root mean squares; 3 and 6% of that gap). From each method's conduction edge, 27 two-electron levels of added O, and of N, F or Cl in an O's place, lay on average 0.60 eV higher in r²SCAN than in the RPA with G₀W₀'s edge, and 0.42 higher in HSE06 (20 and 14% of G₀W₀'s gap). DD-PBE0's and HISS's differed from the RPA's by 2 and 4% of it (root mean squares).", "lab_check": "No energy or level of this defect in an amorphous film was compared with a measurement, so those and their trends with composition are unchecked. In crystals, the enthalpies of making ZnF₂ and GaF₃ from their metals' oxides and F₂, with O₂ given off, were compared with measured ones, at 298 K and with r²SCAN's harmonic modes. HSE06's were 2.5% off (0.05 eV for each F; a root mean square), within our bar of 0.2 eV, r²SCAN's and DD-PBE0's 3%, and HISS's 6%. In crystalline In₂O₃ and ZnO, r²SCAN's search found no form that traps further electrons. That agrees with measured films of In₂O₃ and (Mg,Zn)O, in which F is a shallow donor, though most of their F gives no carrier. HSE06's gap of amorphous InGaZnO₄ is 21% under measured ones, and DD-PBE0's and HISS's are 8 to 9% over.", "cell": {"atoms": "In28 Ga28 Zn14 O98", "side_Å": 12.98, "film's_density_g/cm³": 5.88}, "site": "cell 8, site 164 (InGaZn), an O that was chosen at random, apart from its cell's others", "that_O_in_the_perfect_film": {"its_metals_(and_how_many_O_each_has)": "Ga at 1.83 Å (4 O), Zn at 1.99 Å (4 O), In at 2.18 Å (6 O)", "Bader_charge_e": -1.31, "electron's_potential_energy_over_the_mean_at_O_eV": 0.67, "atoms_within_3.5_Å_of_it_xyz": "O 0.00 0.00 0.00; Ga -1.55 -0.44 -0.86; Zn 1.42 0.42 -1.33; In 1.35 -1.14 1.26; O 2.63 0.36 0.37; O -0.94 0.10 -2.60; Zn 0.08 3.00 -0.46; O -3.00 0.49 -0.10; O 0.95 -2.89 0.07; O 1.04 0.14 2.90; O -2.14 -2.19 -0.55; O -0.70 -1.98 2.41; O 1.13 2.18 -2.19; O 2.21 -1.12 -2.31"}, "cell's_gap_eV": {"r²SCAN": 1.27, "HSE06": 2.41, "DD-PBE0": 3.39, "HISS": 3.33, "HSE06, relaxed": 2.46}, "calculated_static_permittivity_in_the_correction": 12.5, "charges": [{"charge": "+1", "starting_structures": "26", "it_is": "a fluoride ion", "its_anions": [{"atom": "F", "its_metals_(and_how_many_O_each_has)": "Ga at 1.94 Å (4 O), Zn at 2.27 Å (4 O), In at 2.44 Å (5 O)", "Bader_charge_e": -0.81}], "from_the_chosen_site_Å": 0.36, "film's_change": {"furthest_move": "O by 0.61 Å", "move_over_0.5_Å": "2 O", "bonds_broken": "3 In–O", "bonds_made": "1 In–O, 1 Ga–O and 1 Zn–O"}, "atoms_within_3.5_Å_xyz": "F 0.00 0.00 0.00; Ga -1.53 -0.33 -1.16; Zn 1.61 0.48 -1.53; In 1.72 -1.11 1.33; O -0.34 0.16 -2.57; O 2.59 0.47 0.23; O -2.73 0.58 -0.03; O -1.90 -2.11 -0.66; O 1.29 -2.74 0.04; O -0.36 -1.87 2.36; O 1.37 0.22 2.89; Zn 0.40 3.16 -0.55; Ga -0.30 -0.31 3.41; In -2.39 2.08 1.39; O -1.25 2.83 -1.62", "its_own_atoms'_wavenumbers_cm⁻¹": [394, 235, 164], "formation_energy_eV": {"r²SCAN": -1.59, "HSE06": -1.34, "DD-PBE0": -0.93, "HISS": -0.94, "HSE06, relaxed": -1.3}, "of_which_the_images'_correction_in_r²SCAN_eV": 0.1, "to_add_for_a_free_energy_eV": {"against": "1 bar of F₂ and 0.2 bar of O₂"}}, {"charge": "−1", "starting_structures": "43, of which 31 shared their charge with a band, or had no bond to hold it", "it_is": "a fluoride ion, with two electrons trapped near it", "its_anions": [{"atom": "F", "its_metals_(and_how_many_O_each_has)": "Ga at 1.93 Å (4 O), Zn at 2.17 Å (4 O), In at 2.60 Å (5 O)", "Bader_charge_e": -0.8}], "trapped_electrons": {"of_the_highest_filled_level": "Ga with 3 O has 18% (and gains 0.59 e), In with 5 O has 15% (and gains 0.45 e)", "closest_of_those_metals": "Ga–In at 2.63 Å, against 3.69 in the perfect film"}, "from_the_chosen_site_Å": 0.4, "film's_change": {"furthest_move": "Ga by 1.07 Å", "move_over_0.5_Å": "1 Ga, 1 Zn, 4 O and 1 In", "bonds_broken": "3 In–O, 1 Ga–O and 1 Zn–O", "bonds_made": "2 In–O and 1 Ga–O"}, "atoms_within_3.5_Å_xyz": "F 0.00 0.00 0.00; Ga -1.50 -0.46 -1.12; Zn 1.68 0.29 -1.34; O -0.31 0.02 -2.56; In 1.57 -1.30 1.61; O 2.56 0.23 0.46; O -2.70 0.38 0.10; O -1.84 -2.24 -0.68; Zn 0.43 2.96 -0.39; O -0.26 -2.17 2.19; O 1.39 -2.88 0.09; O -1.21 2.66 -1.48; O 1.48 2.13 -2.12; In -2.34 1.84 1.54; O 1.38 0.18 3.09; O -0.60 3.05 1.51", "its_own_atoms'_wavenumbers_cm⁻¹": [410, 262, 143], "trapped_electrons'_Kohn–Sham_level_from_the_conduction_edge_eV": {"r²SCAN": 0.02, "HSE06": -0.48, "DD-PBE0": -1.31, "HISS": -0.92, "HSE06, relaxed": -0.66}, "formation_energy_eV": {"r²SCAN": 0.72, "HSE06": 0.6, "DD-PBE0": 0.23, "HISS": 0.5, "HSE06, relaxed": 0.57}, "of_which_the_images'_correction_in_r²SCAN_eV": 0.09, "to_add_for_a_free_energy_eV": {"against": "1 bar of F₂ and 0.2 bar of O₂"}}], "between_the_charges'_forms_in_r²SCAN_Å": {"+1 and −1": 0.2}, "levels_from_the_conduction_edge_eV": {"(+1/−1)": {"r²SCAN": 1.15, "HSE06": 0.97, "DD-PBE0": 0.58, "HISS": 0.72, "HSE06, relaxed": 0.94}}, "stablest_of_these_charges_at_the_conduction_edge,_before_any_hop": {"r²SCAN": "+1", "HSE06": "+1", "DD-PBE0": "+1", "HISS": "+1", "HSE06, relaxed": "+1"}, "those_methods_agree_on_it": true, "notes": ["At charge −1, in r²SCAN, the highest filled level lies over the conduction edge or within 0.3 eV of it, so in a larger cell the band may take its electrons.", "In r²SCAN, HSE06, DD-PBE0, HISS and relaxed HSE06 it's a shallow donor here, unless the ion can leave its site behind, and this form at −1 is at most metastable."], "note_on_the_runs": "A run of rough relaxations has up to four, with the time of all and the steps of the longest.", "run_times": ["rough r²SCAN relaxations of a search, in our DFT code, 29 runs (168 atoms): 126 to 3,462 s each on 4 vCPUs (AMD EPYC, Intel Xeon).", "relaxations with a learned potential, and not DFT (168 atoms): 6 s on one shared H100.", "r²SCAN relaxation and single point, in our DFT code, 4 runs (168 atoms): 160 to 357 s each on 8 vCPUs (AMD EPYC, Intel Xeon).", "single points in HSE06, DD-PBE0, HISS, with the search for lower states, in our DFT code, 2 runs (168 atoms): 44 to 60 s each on one H100.", "HSE06 relaxation and single point, in our DFT code, 2 runs (168 atoms): 27 to 28 s each on one H100.", "r²SCAN force constants by finite differences, in our DFT code, 3 runs (168 atoms): 266 to 653 s each on 8 vCPUs (AMD EPYC, Intel Xeon).", "the molecule F₂ in each method, with its modes, in our DFT code (2 atoms): 147 s on 8 vCPUs (AMD EPYC).", "the molecule O₂ in each method, in our DFT code (2 atoms): 53 s on one H100.", "rough r²SCAN relaxations of a search, in our DFT code (168 atoms): 38 s on 8 vCPUs (AMD EPYC).", "single points in HSE06, DD-PBE0, HISS, with the search for lower states, in our DFT code (168 atoms): 41 s on one H200.", "HSE06 relaxation and single point, in our DFT code (168 atoms): 28 s on one H200.", "single points in r²SCAN, HSE06, DD-PBE0, HISS, with the search for lower states, in our DFT code (168 atoms): 121 s on one H200.", "single points in HSE06, with the search for lower states, in our DFT code (168 atoms): 41 s on one H200."]}